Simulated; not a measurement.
{"compound": "Hf(thd)3(NO3)", "formula": "C33H57HfNO9", "g_per_mol": 790.3, "ligands_with_charges_guessed_from_their_bond_lengths": {"thd": "CC(C)(C)C(=O)C=C([O-])C(C)(C)C, bound by 2 O", "NO3": "O=[N+]([O-])[O-], bound by 2 O"}, "crystal": "The start is a measured structure (at 293 K, Urs et al., 2003, doi:10.1107/S160053680202202X; COD 2201842). Some of its sites were disordered, and only one of each was kept. As it's used here, it's in P-1 and is made of molecules, with 2 C33H57HfNO9 in a primitive cell.", "method": "Plane-wave PAW DFT in VASP 6.6.1, at 520 eV, without spin–orbit coupling. rev-vdW-DF2 relaxed the crystal, with its cell and in its starting symmetry unless a mode at Γ proved clearly unstable, and the free molecule. r²SCAN-D4, r²SCAN+rVV10 and, in all but the dearest crystals, PBE0-D4 are single points on those structures. The compound is taken to stay this crystal and to evaporate whole: melting, other crystal forms, the loss of a ligand and decomposition weren't calculated, so a value doesn't show that it can be sublimed. Each molecule is in a cube that keeps it over 9 Å from its images, with a dipole correction. The crystal's k-mesh is 2×2×1 for its energies, in a primitive cell of 9.8×10.6×18.6 Å, and repeats over at least 10.5 Å for its relaxation. PBE0's exact exchange is cut off at 7 Å in both phases. No larger or smaller molecule was tried in the vapour. Its vibrations weren't calculated, so it has no vapour pressure, and the crystal's stability is untested.", "known_errors": ["In a check against measurements, rev-vdW-DF2 met our marks for enthalpies and temperatures, but missed our mark for changes between like compounds. They're mostly halides, carbonyls, cyclopentadienyls and β-diketonates, with no amide or alkoxide. Some vibrations, single points and gases' shapes were redone after its first scores.", "On 69 measured crystals the enthalpy's mean error was 13% in rev-vdW-DF2, 13% in r²SCAN-D4, 19% in r²SCAN+rVV10 and 11% in PBE0-D4, with biases of +8%, +3%, +17% and +3%. Part of that is the measurements', as two of one compound differ by 13% on average, in the 39 that have several. In rev-vdW-DF2 the change between 92 like pairs was off by 14 kJ/mol (81% of its mean size), with the right sign in 40 of the 53 changes of 10 kJ/mol or more.", "On 29, the kelvins at which a measured pressure is reached were off by 8%, 12%, 8% and 12%, in that order of methods, and the pressures by a mean 1.0, 1.6, 1.0 and 1.7 powers of ten. For the 16 metal-organics, hypothetical packings included, log10 of the calculated pressure over the measured one averaged +1.2, +1.9, +0.1 and +2.4, and 9 M(acac)3's entropies of sublimation were 12 to 20% too high, which r²SCAN+rVV10's high enthalpies offset.", "Hypothetical packings were off by 24% in 25 enthalpies and 15% in 6 temperatures, in rev-vdW-DF2. The worst temperature, ZrBr4's, was off by -44%.", "A second DFT program, our DFT code, repeated 44 early crystals' static energies on the same structures. It differed by a mean 1.5% in r²SCAN+rVV10, but was always lower in rev-vdW-DF2: by 4 to 7% for compounds with carbon, and by up to 18% for halides.", "In small crystals, 680 eV (six tested) or finer grids (five) moved the static energies by 0.6% at most. Another 3 Å on the least vacuum and the mesh's least repeat (eleven) moved them by up to 0.3%, or 2% in SbI3. A larger cell for the vibrations moved six crystals' entropies by up to 1.6%, and their lowest optical modes by up to 7%, but in 39 whose first cell had forces of over 0.04 eV/Å it moved the entropy by up to 6%, and in 17 of those a low mode by 10 to 58%. ", "For a random 30 early molecules of over 35 atoms, a longer search of the gas's shapes, from another seed, gained at most 0.6 kJ/mol (0.3% of the static energy). "], "spin": {"net_unpaired_electrons": "0", "about": "No other spin of the crystal's own molecule was calculated."}, "sublimation": [{"change": "Hf(thd)3(NO3), crystal → Hf(thd)3(NO3), gas", "static_energy_kJ_per_mol": {"rev-vdW-DF2": 173.8, "r²SCAN-D4": 148.9, "r²SCAN+rVV10": 179.5, "PBE0-D4": 141.5, "range": "38.0 kJ/mol, 24% of their mean size"}, "enthalpy_at_298_K_kJ_per_mol_guessed_as_2RT_less": {"rev-vdW-DF2": 168.9, "r²SCAN-D4": 143.9, "r²SCAN+rVV10": 174.6, "PBE0-D4": 136.5, "range": "38.1 kJ/mol, 24% of their mean size"}}], "parts_of_the_first_static_energy_kJ_per_mol": {"parting_the_rigid_molecules_in_rev-vdW-DF2": 185.9, "their_relaxing_in_the_gas_in_rev-vdW-DF2": -12.1, "the_D4_term_of_r²SCAN-D4": 109.9, "the_D4_term_of_PBE0-D4": 169.1}, "in_rev-vdW-DF2": {"mean_bonds_Å": {"measured": {"Hf–O": 2.181}, "relaxed_crystal": {"Hf–O": 2.18}, "gas": {"Hf–O": 2.179}}, "crystal": {"density_g_per_cm3": 1.41, "short_contacts_between_molecules_Å": {"O···H": 2.4, "H···H": 2.15, "C···C": 3.37}, "space_group": "P-1", "hall_symbol": "-P 1", "cell_Å_and_degrees": [9.816, 10.618, 18.642, 80.257, 76.587, 89.618], "fractional_sites": "Hf 0.9903 0.5803 0.7597; O 0.7941 0.2674 0.7364; O 0.8404 0.6712 0.8352; O 0.0991 0.7461 0.7631; O 0.9356 0.4566 0.8657; O 0.1857 0.5109 0.7772; O 0.8812 0.7138 0.6921; O 0.1103 0.5902 0.6479; O 0.9917 0.3713 0.7319; O 0.7969 0.4713 0.7495; N 0.8585 0.3647 0.7390; C 0.9307 0.8825 0.8190; C 0.1335 0.3337 0.8762; C 0.9977 0.7221 0.5654; C 0.8265 0.7849 0.8496; C 0.0622 0.8592 0.7758; C 0.9919 0.3612 0.8992; C 0.2260 0.4132 0.8172; C 0.8904 0.7561 0.6224; C 0.1035 0.6400 0.5809; C 0.6856 0.9269 0.9364; C 0.6468 0.6875 0.9625; C 0.5767 0.8204 0.8528; C 0.2248 0.9533 0.6569; C 0.2993 0.9350 0.7781; C 0.1239 0.0979 0.7475; C 0.7514 0.2653 0.9468; C 0.8707 0.3606 0.0322; C 0.9485 0.1524 0.9922; C 0.4413 0.4169 0.7138; C 0.4469 0.4999 0.8317; C 0.4258 0.2624 0.8331; C 0.6333 0.7719 0.6394; C 0.7879 0.8941 0.5222; C 0.7814 0.9621 0.6450; C 0.2476 0.4620 0.5356; C 0.3547 0.6825 0.5212; C 0.1935 0.6398 0.4406; C 0.6857 0.8067 0.9011; C 0.1757 0.9635 0.7405; C 0.8922 0.2832 0.9675; C 0.3842 0.3949 0.7994; C 0.7745 0.8462 0.6058; C 0.2228 0.6062 0.5188; H 0.9092 0.9785 0.8305; H 0.1748 0.2519 0.9067; H 0.9988 0.7605 0.5074; H 0.5829 0.9330 0.9750; H 0.7019 0.0145 0.8939; H 0.7664 0.9262 0.9688; H 0.5451 0.6999 0.0001; H 0.7262 0.6717 0.9961; H 0.6395 0.6015 0.9378; H 0.5776 0.7377 0.8243; H 0.5974 0.9082 0.8104; H 0.4712 0.8256 0.8888; H 0.3073 0.0273 0.6292; H 0.1374 0.9687 0.6288; H 0.2665 0.8586 0.6499; H 0.3344 0.8370 0.7748; H 0.2699 0.9458 0.8375; H 0.3880 0.0024 0.7496; H 0.0937 0.1128 0.8062; H 0.0336 0.1197 0.7224; H 0.2079 0.1695 0.7181; H 0.6790 0.2051 0.9940; H 0.7653 0.2177 0.8976; H 0.7039 0.3578 0.9337; H 0.7937 0.3100 0.0813; H 0.9693 0.3731 0.0493; H 0.8312 0.4558 0.0154; H 0.8688 0.0970 0.0382; H 0.9731 0.0970 0.9461; H 0.0429 0.1608 0.0137; H 0.5564 0.4142 0.7014; H 0.4103 0.5100 0.6877; H 0.4014 0.3416 0.6891; H 0.5619 0.4952 0.8186; H 0.4076 0.4882 0.8929; H 0.4178 0.5948 0.8066; H 0.3756 0.1859 0.8140; H 0.3981 0.2454 0.8947; H 0.5402 0.2547 0.8147; H 0.6212 0.7358 0.6994; H 0.6262 0.6894 0.6114; H 0.5462 0.8349 0.6318; H 0.7012 0.9578 0.5150; H 0.7821 0.8154 0.4913; H 0.8866 0.9498 0.4962; H 0.7763 0.9316 0.7048; H 0.6932 0.0248 0.6388; H 0.8797 0.0192 0.6199; H 0.1552 0.4057 0.5332; H 0.2687 0.4343 0.5914; H 0.3376 0.4378 0.4931; H 0.4449 0.6591 0.4785; H 0.3791 0.6586 0.5766; H 0.3397 0.7863 0.5095; H 0.2809 0.6087 0.3994; H 0.1846 0.7433 0.4231; H 0.0970 0.5907 0.4373"}, "gas": {"Hf(thd)3(NO3)": {"search": "The learned potential OrbMol-v2 relaxed 40 shaken starts, with any groups turned, and no other isomer tried. DFT relaxed the shape that it has in the crystal's start, and the potential's lowest. They ended within 0.3 kJ/mol.", "ligand_atoms_at_bonding_distance": "Hf has 8 O", "dipole_D": 4.98, "structure_Å": "Hf 0.002 0.178 -0.290; O 1.769 2.323 -3.115; O -1.135 1.560 0.877; O -0.671 -1.018 1.312; O -1.559 0.945 -1.544; O -0.779 -1.553 -1.252; O 1.361 0.897 1.259; O 1.653 -1.161 -0.352; O 0.962 0.380 -2.415; O 0.944 2.080 -1.069; N 1.254 1.628 -2.254; C -1.408 0.497 2.971; C -2.159 -0.801 -3.018; C 3.270 -0.495 1.235; C -1.483 1.607 2.110; C -1.022 -0.774 2.529; C -2.169 0.537 -2.602; C -1.486 -1.798 -2.297; C 2.531 0.608 1.696; C 2.789 -1.338 0.226; C -0.915 4.015 2.314; C -2.416 2.995 4.051; C -3.245 3.296 1.698; C 0.436 -2.565 3.408; C -1.977 -3.038 2.865; C -1.384 -1.678 4.895; C -3.602 1.123 -4.639; C -1.912 2.733 -3.712; C -3.998 2.199 -2.405; C -0.098 -3.608 -3.224; C -1.829 -4.122 -1.469; C -2.540 -3.573 -3.813; C 3.102 2.976 2.131; C 4.490 1.202 3.240; C 2.114 1.546 3.959; C 3.767 -2.373 -1.804; C 2.720 -3.801 -0.005; C 4.945 -2.711 0.388; C -2.018 2.967 2.571; C -0.999 -1.997 3.447; C -2.930 1.628 -3.359; C -1.516 -3.272 -2.714; C 3.081 1.567 2.759; C 3.577 -2.549 -0.283; H -1.715 0.617 4.004; H -2.723 -1.081 -3.901; H 4.247 -0.691 1.661; H -1.300 5.020 2.546; H -0.592 3.991 1.264; H -0.036 3.830 2.952; H -2.776 4.002 4.311; H -1.562 2.768 4.709; H -3.227 2.283 4.271; H -4.045 2.551 1.839; H -2.967 3.310 0.636; H -3.643 4.286 1.975; H 0.492 -3.477 4.025; H 1.162 -1.836 3.803; H 0.725 -2.814 2.378; H -1.714 -3.277 1.825; H -3.012 -2.659 2.884; H -1.938 -3.961 3.464; H -2.413 -1.294 4.970; H -0.701 -0.941 5.346; H -1.328 -2.598 5.499; H -4.111 1.962 -5.138; H -4.361 0.353 -4.428; H -2.868 0.708 -5.348; H -2.426 3.557 -4.232; H -1.437 3.131 -2.804; H -1.121 2.347 -4.376; H -4.744 1.432 -2.141; H -3.531 2.562 -1.479; H -4.523 3.037 -2.891; H -0.041 -4.674 -3.494; H 0.650 -3.398 -2.447; H 0.154 -3.010 -4.115; H -1.789 -5.191 -1.729; H -2.838 -3.900 -1.082; H -1.103 -3.923 -0.669; H -2.307 -3.043 -4.750; H -3.561 -3.302 -3.503; H -2.530 -4.652 -4.034; H 2.106 3.253 1.761; H 3.804 3.018 1.283; H 3.424 3.714 2.883; H 4.819 1.937 3.992; H 5.221 1.220 2.416; H 4.518 0.208 3.712; H 1.090 1.779 3.640; H 2.433 2.288 4.709; H 2.105 0.554 4.442; H 4.268 -3.261 -2.221; H 4.391 -1.491 -2.021; H 2.800 -2.237 -2.307; H 3.201 -4.689 -0.446; H 1.716 -3.690 -0.437; H 2.614 -3.972 1.079; H 5.450 -3.598 -0.025; H 4.853 -2.857 1.476; H 5.595 -1.841 0.204"}}}, "run_times": ["r²SCAN single point on a molecule, to choose its spin, in VASP (101 atoms): 97 s on 32 vCPUs (Intel Xeon).", "rev-vdW-DF2 relaxation of a crystal and its cell in VASP (202 atoms): 7,224 s on 32 vCPUs (AMD EPYC).", "single points on a crystal, up to r²SCAN+rVV10, in VASP (202 atoms): 957 s on 32 vCPUs (AMD EPYC).", "single points on a crystal, up to PBE0, in VASP (202 atoms): 5,152 s on 32 vCPUs (AMD EPYC).", "rev-vdW-DF2 single point on a molecule in its crystal's shape, in VASP (101 atoms): 157 s on 32 vCPUs (Intel Xeon).", "a search of a molecule's shapes, with the learned potential OrbMol-v2 (101 atoms): 741 s on 8 vCPUs (Intel Xeon).", "rev-vdW-DF2 relaxation of a molecule in VASP, 2 runs (101 atoms): 3,623 to 5,413 s each on 32 vCPUs (AMD EPYC).", "single points on a molecule, up to r²SCAN+rVV10, in VASP (101 atoms): 894 s on 32 vCPUs (AMD EPYC).", "single points on a molecule, up to PBE0, in VASP (101 atoms): 1,789 s on 32 vCPUs (AMD EPYC)."]}